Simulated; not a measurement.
{"formula": "ZrTa3Fe8", "space_group": "R3m", "property": "Bader charges", "method": {"name": "r²SCAN, with Bader's analysis of the density", "program": "our DFT code", "known_error": "In our tests on over 100 crystals, our DFT code's and VASP's mean charges of an element differed by 0.01 e in the median, and by about 0.3 e at most, in perchlorates, where our DFT code's match a calculation with all the electrons."}, "notes": ["Sites are numbered by element in the order of the structure's list, and are given only where an element's atoms differ by 0.05 e or more.", "A Bader charge is not an oxidation state: in a salt it's usually smaller, and in an alloy it also counts how the atoms share the space.", "Our own script averages the atoms' charges, and gives any maximum of the density on a bond between two like atoms of a non-metal or metalloid to those atoms.", "Electrons between the atoms, as in an electride, count as an atom's unless the density has a maximum there.", "The values leave out spin–orbit coupling.", "The remaining notes are on the crystal's structure and ground state.", "r²SCAN puts the magnetic metals Cr, Fe and Co too low in energy beside many of their compounds, so one that has been made can seem unstable, most of all where that element is among its competing phases.", "r²SCAN can give a metal moments that are too large, or that the real one lacks, and can choose the wrong order."], "values": {"mean_charges_e": {"Zr": 1.45, "Ta": 0.76, "Fe": -0.47}, "charges_of_unlike_sites_e": {"Ta1": 0.77, "Ta2": 0.81, "Ta3": 0.7, "Fe1": -0.54, "Fe2": -0.39, "Fe3": -0.48, "Fe4": -0.45}, "mean_basin_volumes_Å3": {"Zr": 13.2, "Ta": 15.8, "Fe": 13.1}}, "structure": {"cell": {"a": 4.887, "c": 23.97}, "sites": [["Zr", "3a", 0, 0, 0], ["Ta", "3a", 0, 0, 0.127], ["Ta", "3a", 0, 0, 0.4986], ["Ta", "3a", 0, 0, 0.6216], ["Fe", "3a", 0, 0, 0.3116], ["Fe", "3a", 0, 0, 0.8122], ["Fe", "9b", 0.1667, 0.8333, 0.3962], ["Fe", "9b", 0.1669, 0.8331, 0.8946]], "relaxed_in": "r²SCAN", "starting_structure": "a calculated one from the Alexandria database"}, "ground_state": {"method": "r²SCAN", "program": "our DFT code", "energy_above_hull_meV_per_atom": 18, "magnetic_order": "ferrimagnetic"}, "run_times": {"this_property": ["Our DFT code, r²SCAN single point with Bader charges (12 atoms, 784 k-points, spin-polarised): 77 s on 16 vCPUs (AMD EPYC)."]}}